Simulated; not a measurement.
{"formula": "BaMg2Pt", "space_group": "Cmcm", "property": "surface energy and work function", "of": {"face": "(0 0 1)", "termination": "Mg, with BaPt at 1.52 Å beneath it as cut"}, "method": {"name": "r²SCAN on a slab", "program": "dft", "known_error": "In our r²SCAN tests, work functions were 0.2 eV too low on average and up to 0.7 (37 faces of 16 crystals), and five elements' mean surface energies within 21% of measurement; compounds' are untested."}, "notes": ["The surface stress is rough: in our test on one face of a metal, it went from 0.8 to 1.9 N/m with the mesh and the thickness.", "The cut breaks 15.2 Ba–Mg (3.72 Å), 7.6 Mg–Mg (2.98 Å), 7.6 Mg–Pt (2.80 Å) and 3.8 Ba–Ba (4.24 Å) bonds per nm², for the two new faces together.", "The slab is bare and stoichiometric. A learned potential (PET-OMat) chose its cut and starting positions, from which r²SCAN relaxed it. A reconstruction may have been missed, and no other thickness was tried.", "The values leave out spin–orbit coupling."], "values": {"surface_energy_J_per_m2": 0.68, "work_function_eV": 3.17, "tensile_surface_stress_averaged_over_directions_N_per_m": 0.8, "outer_atoms_move_out_from_slab_middle_A": {"Mg": -0.11}}, "structure": {"cell": {"a": 4.43, "b": 11.879, "c": 8.161}, "sites": [["Ba", "4c", 0, 0.0479, 0.25], ["Mg", "8f", 0, 0.3219, 0.0633], ["Pt", "4c", 0, 0.7731, 0.25]], "relaxed_in": "r²SCAN", "starting_structure": "a calculated one, made by putting other elements into a structure from the Materials Project or the Crystallography Open Database and relaxing it with the learned potential PET-OMat", "slab": {"atoms": 16, "thickness_A": 16.3, "surface_cell": {"a": 4.43, "b": 6.34, "gamma": 69.5}}}, "ground_state": {"method": "r²SCAN", "program": "dft", "energy_above_hull_meV_per_atom": 0, "magnetic_order": "none"}, "run_times": {"this_property": ["The learned potential PET-OMat, first guess at the structure, which DFT may not use (8 atoms): 8 s on 4 vCPUs (AMD EPYC).", "The learned potential PET-OMat, screening and relaxations of candidate slabs, 3 runs (at most 112 atoms): from 24 s (1 face) to 2.0 min (13 faces) on 16 vCPUs, summing to 2.8 min.", "r²SCAN relaxation in a fixed cell, 3 runs (cell with vacuum): from 23 s (16 atoms, 81 k-points, 4 steps) to 76 s (40 atoms, 20 k-points, 4 steps) on 16 vCPUs (Intel Xeon), summing to 2.2 min.", "r²SCAN single point, 6 runs: from 19 s (8 atoms, 1,050 k-points) to 90 s (16 atoms, 169 k-points, cell with vacuum) on 16 vCPUs, summing to 3.7 min.", "Together these used 2.3 vCPU-hours.", "These runs were for 3 cuts of its faces together."]}}